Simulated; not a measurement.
{"formula": "AgMnTiS4", "space_group": "Imma", "property": "magnetic ground state among collinear orders", "method": {"name": "r²SCAN", "program": "dft", "known_error": "On metals of V to Ni other than oxides and halides in our tests, it told rightly whether a magnet has a net moment or is an antiferromagnet in 82 of 96, made strong magnets' net moments 14% too large on average, and gave moments to 13 of 22 that have no magnetic order. Its competing phases and elements may have used any of our builds. Put on one zero, their energies agreed within 0.13 meV per atom in nine of ten, but about one magnetic run in fifty ended in another state."}, "notes": ["The moments are spins alone, and a site's is that within a sphere whose radius is about 0.4 of its atom's shortest bond.", "A label such as S1 counts that element's sites, in the structure's order.", "The polarisation is averaged over about 0.1 eV.", "Without a U, r²SCAN can turn an insulating sulfide or selenide with moments into a metal, as r²SCAN did GaV₄S₈ in our tests, though most such metals had no gap in HSE06 either.", "r²SCAN can give a metal moments that are too large, or that the real one lacks, and can choose the wrong order."], "caution": "Some of these results are doubtful; see the notes after them.", "values": {"magnetic_order": "ferromagnetic", "kind_of_order_is_decided_in_this_method": true, "net_moment_μB_per_formula_unit": 4.0, "magnetisation_T": 0.34, "site_moments_μB": {"Ag": -0.04, "Mn": 3.74, "Ti": 0.24, "S1": -0.06, "S2": -0.07}, "spin_polarisation_at_fermi_level_percent": 100, "whole_band_gap_of_the_insulating_spin_eV": 0.33, "list_of_orders": [{"order": "parallel spins", "energy_meV_per_magnetic_atom": 0}, {"order": "spins opposed in none of the Mn–Mn pairs at 3.71 Å, 1/4 at 6.25 Å and half at 7.22 Å", "energy_meV_per_magnetic_atom": 31}, {"order": "spins opposed in all of the Mn–Mn pairs at 3.71 Å, all at 6.25 Å and none at 7.22 Å", "energy_meV_per_magnetic_atom": 34}, {"order": "spins opposed in half of the Mn–Mn pairs at 3.71 Å, half at 6.25 Å and none at 7.22 Å", "energy_meV_per_magnetic_atom": 38}]}, "structure": {"cell": {"a": 7.223, "b": 7.412, "c": 10.192}, "sites": [["Ag", "4e", 0, 0.25, 0.6271], ["Mn", "4a", 0, 0, 0], ["Ti", "4c", 0.25, 0.25, 0.25], ["S", "8h", 0, 0.0256, 0.2388], ["S", "8i", 0.2245, 0.25, 0.0131]], "relaxed_in": "r²SCAN", "starting_structure": "a calculated one, made by putting other elements into a structure from the Materials Project or the Crystallography Open Database and relaxing it with the learned potential PET-OMat"}, "ground_state": {"method": "r²SCAN", "program": "dft", "energy_above_hull_meV_per_atom": 3}, "notes_on_the_results": {"notes": ["By their coarse meshes of k-points, the list's energies can be several meV off.", "This is the lowest state found from 11 collinear starts. The list's distances and energies, per Mn, are from rougher runs with fewer k-points, on the structure relaxed from parallel spins. With the two compared states relaxed and with the full k-points, the best other state (spins opposed in all of the pairs at 3.71 Å, all at 6.25 Å and none at 7.22 Å) lies 5.1 meV per Mn higher. The list leaves out further states, from +65 up.", "The best other state, which lay at +34 meV per Mn in the rougher runs, has relaxed into a structure that differs from the ground state's by a strain of up to 5.6% and shifts of up to 0.10 Å. A start with parallel spins that is relaxed from there reaches no clearly lower form.", "It is a half-metal, with its gap in the minority spin."]}}